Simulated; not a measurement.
{"formula": "K2ZnCl4", "space_group": "Pnma", "property": "electric field gradients and quadrupole couplings", "method": {"name": "r²SCAN+rVV10", "program": "dft", "known_error": "In our tests on 74 crystals, 83 quadrupole couplings of various elements lay typically 10% from the measured ones, and within 25% four times in five, though small ones can be far off."}, "notes": ["The gradients are for atoms at rest. Vzz is the tensor's principal value of largest size. A coupling is the size of eQVzz/h, for the isotope's tabulated quadrupole moment Q (Stone, IAEA, INDC(NDS)-0833, 2021). A site's number counts its element's sites in the structure's order.", "The remaining notes are on the crystal's structure and ground state.", "A real form can lie above another if it is made at high pressure or temperature. DFT can also misrank two forms, as r²SCAN puts rutile above anatase, and hcp Co above bcc.", "The gap of a halide in r²SCAN+rVV10 is typically 25 to 35% too narrow, by our tests."], "caution": "Some of these results are doubtful; see the notes after them.", "structure": {"cell": {"a": 8.831, "b": 7.013, "c": 12.403}, "sites": [["K", "4c", 0.0192, 0.25, 0.1785], ["K", "4c", 0.3845, 0.25, 0.9303], ["Zn", "4c", 0.2838, 0.25, 0.5747], ["Cl", "4c", 0.0362, 0.25, 0.9204], ["Cl", "4c", 0.1861, 0.25, 0.4052], ["Cl", "8d", 0.1775, 0.5062, 0.6538]], "relaxed_in": "r²SCAN+rVV10", "starting_structure": "a calculated one from the Materials Project"}, "values": {"sites": {"K1": {"Vzz_1e21_V_per_m2": 1.33, "asymmetry": 0.82, "isotope": "39K", "quadrupole_coupling_size_MHz": 1.94, "highest_NQR_line_MHz": 1.07}, "K2": {"Vzz_1e21_V_per_m2": -0.85, "asymmetry": 0.3, "isotope": "39K", "quadrupole_coupling_size_MHz": 1.23, "highest_NQR_line_MHz": 0.626}, "Zn": {"Vzz_1e21_V_per_m2": -1.49, "asymmetry": 0.58, "isotope": "67Zn", "quadrupole_coupling_size_MHz": 4.41, "highest_NQR_line_MHz": 1.25}, "Cl1": {"Vzz_1e21_V_per_m2": 11.1, "asymmetry": 0.01, "Vzz_axis": "along a (towards a neighbouring Zn)", "isotope": "35Cl", "quadrupole_coupling_size_MHz": 21.9, "highest_NQR_line_MHz": 11.0}, "Cl2": {"Vzz_1e21_V_per_m2": 9.18, "asymmetry": 0.05, "Vzz_axis": "towards a neighbouring Zn", "isotope": "35Cl", "quadrupole_coupling_size_MHz": 18.1, "highest_NQR_line_MHz": 9.07}, "Cl3": {"Vzz_1e21_V_per_m2": 9.22, "asymmetry": 0.17, "Vzz_axis": "towards a neighbouring Zn", "isotope": "35Cl", "quadrupole_coupling_size_MHz": 18.2, "highest_NQR_line_MHz": 9.15}}}, "ground_state": {"method": "r²SCAN+rVV10", "program": "dft", "energy_above_hull_meV_per_atom": 8, "magnetic_order": "none"}, "notes_on_the_results": {"notes": ["By Löwdin's projections, Cl1's p orbital along the axis of Vzz holds 1.81 electrons, and the two across it 1.96 each on average; Cl2's p orbital along the axis of Vzz holds 1.83 electrons, and the two across it 1.95 each on average; Cl3's p orbital along the axis of Vzz holds 1.83 electrons, and the two across it 1.95 each on average. These counts move charge from anions to cations, so they compare only between sites with like neighbours, and to about 0.03 electron. In our tests an imbalance of under 0.2 electron followed the gradient poorly.", "Where the asymmetry is near 1, Vzz's sign and axis say little.", "The remaining notes are on the crystal's structure and ground state.", "The crystal lies 8 meV per atom above another structure of this formula, in space group Pna2_1."]}, "run_times": {"this_property": ["r²SCAN+rVV10 single point with electric field gradients (28 atoms, 48 k-points): 20 s on 16 vCPUs (AMD EPYC).", "r²SCAN+rVV10 single point (28 atoms, 48 k-points): 30 s on 16 vCPUs (AMD EPYC).", "Together these used 13 vCPU-minutes."]}}